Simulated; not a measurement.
{"series": "The residual resistivity of CoSi2 (fluorite) with vacancies on sites of Si", "what_changes": "their number", "about": "These values are gathered from the members' own records, and the series may have further members that aren't given here. A pair of members is compared in the methods that have both. The methods disagree on it if two put it in opposite orders, each by more than any stated margin, and it's otherwise too close to tell if one is within that margin. Signs are counted likewise. A percentage is null where the mean size is within the margin. Agreement between methods doesn't show that they're right.", "quantities": [{"quantity": "the residual resistivity, in µΩ·cm", "methods_and_checks": ["The Kubo–Greenwood formula on plane-wave DFT in VASP, with our own extrapolation from an added scattering rate η to none, in three random supercells of about 200 sites, with their atoms at rest after relaxations by a learned potential and then PBEsol. The cells' scatter leaves a value unsure by several per cent or more, in all the methods alike, so close members' order is unsure. We didn't calculate whether a crystal would hold so much disorder. We compared about 680 of our results with about 3 defects for each 100 sites, in PBEsol, with the dilute limit by another method and program, which they needn't match exactly. In hosts with ample carriers, about 530 defects with no spin gave a median of 0.99 times that limit, with four fifths between 0.78 and 1.22 times, and all between 0.3 and 2.5. Another 70 weak scatterers, whose limit is under 5 µΩ·cm, gave 0.8 to 2.3 times, and 34 that were run with spin 0.2 to 1.9. In semimetals and other hosts with few carriers, 46 gave 0.1 to 3.3 times. That leaves out the cases that we call unresolved and ten whose guests lay in another place, and no larger amount was compared. The functionals share these errors, so their spread is no bound on them. This method narrowly passed its lab check on crystals. r²SCAN (or PBEsol, for three with moments) was off by a factor of 1.32 on average, where our limit for passing is 1.35, against the measured residual resistivities of 21 crystals with 2 to 26% of vacancies or solutes. It gave 0.6 to 1.3 times the measured value, but 3.5 times for one nitride whose perfect crystal is unstable. It put in the right order all ten pairs that differ only in amount, and whose measured values differ by over 20%. None had interstitials or exchanged atoms, and none was of NiAl, TiN, Ru, Mo, Rh or Ir."], "members": [{"member": "2.9 for each 100 of all its sites, which is 4% of its Si sites", "r²SCAN": 57.1, "PBEsol": 55.8, "LDA": 55.5}, {"member": "5.8 for each 100 of all its sites, which is 9% of its Si sites", "r²SCAN": 117.0, "PBEsol": 111.0, "LDA": 109.0}, {"member": "12.1 for each 100 of all its sites, which is 18% of its Si sites", "note": "Its moments began parallel, and its electrons' spins never flip. Unaligned moments or spin–orbit coupling could raise the value. r²SCAN tends to overestimate metals' moments. Above about 300 µΩ·cm, localisation and the functionals' too small gaps matter, so the true value may be far higher. In the relaxation up to 42% of a cell's atoms on sites moved by over 0.6 Å, so the lattice has partly rebuilt itself, and the name says only how it began. A cell changed its shape by 9%, which a film's surroundings might not allow. A relaxation stopped early, with forces of up to 0.16 eV/Å and pressures of up to 0.6 GPa.", "PBEsol": 267.0, "r²SCAN": 311.0, "LDA": 261.0}], "agreement": {"margin": 2.0, "all methods": {"on_each_member's_sign": {"agree": 3, "disagree": 0}, "on_each_pair's_order": {"agree": 3, "disagree": 0}}, "PBEsol against r²SCAN": {"on_each_member's_sign": {"agree": 3, "disagree": 0}, "on_each_pair's_order": {"agree": 3, "disagree": 0}, "mean_difference": -17.1, "mean_absolute_difference_as_percent_of_the_mean_size": 10.6, "mean_absolute_difference_in_changes_between_members_as_percent_of_their_mean_size": 16.8}, "LDA against r²SCAN": {"on_each_member's_sign": {"agree": 3, "disagree": 0}, "on_each_pair's_order": {"agree": 3, "disagree": 0}, "mean_difference": -19.9, "mean_absolute_difference_as_percent_of_the_mean_size": 12.3, "mean_absolute_difference_in_changes_between_members_as_percent_of_their_mean_size": 19.1}}}]}